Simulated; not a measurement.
{"fragment": "N2H4", "formula": "H4N2", "covered_by": "N(CH3)2*, 4 in the cell, or 3.6 a nm²", "face": "Mo(321)", "about": "Part of a network of reactions for the thermal atomic layer deposition of Mo on itself. The slab was cut from the crystal at rev-vdW-DF2's lattice (a = 3.149 Å), and is 8.2 Å thick, with its lowest 45% of atoms held. It has narrow (110) terraces, between close-packed steps. In rev-vdW-DF2's tests of this slab with Cl, CO and an adatom, a finer k-mesh than the energies' moved an energy of adsorption by up to 0.02 eV (0.9%), a wider cell (where the site was the same) by 0.010 eV (0.5%), and more held layers by 0.007 eV (0.4%), where the percentages are of those energies' mean size.", "method": "Plane-wave PAW DFT in our DFT code. rev-vdW-DF2 made the structures and vibrations, from starts that learned potentials proposed, and r²SCAN+rVV10, optB88-vdW and RPBE are single points on those structures. optB88-vdW is close kin to rev-vdW-DF2, so their agreement shows little. RPBE has no dispersion, so it binds large fragments too weakly, to the slab and to each other. A star marks what is adsorbed. Energies are electronic, with no zero-point energy unless they say so. PET-MAD ran with D3 dispersion. The slab is Mo66, with its lowest 30 atoms held, in a cell of 1.11 nm² by 25 Å, with a dipole correction. Its k-mesh is 2×2 shifted for structures and 3×3 for energies, which are extrapolated from a Gaussian smearing of 0.2 eV. Each energy had a search for lower electronic states. rev-vdW-DF2's also tested for a magnet, and the other methods have spin only where it found one. In a bond or a structure the slab's atoms are marked (s) and the layer's (l), and z is from the slab's highest atom under the layer alone. Atoms count as bonded within 1.22 times the sum of their covalent radii plus 0.1 Å, and hollows of different stacking aren't told apart. Wavenumbers are with the slab held still, so by the reduced mass the stretch of a bond to one of its atoms is too low, by up to about half where that atom is much the lighter. The layer is held still too, so the stretch of a heavy atom's bond to one of its light atoms can be several times too low. The layer's copies are spectators, and whatever the equation names is added to them. Every structure has that same count, which stay whole on the slab but are arranged anew, and its energy is taken against the layer alone, as its own search arranged it, which needn't be the lowest way. What is added can squeeze the spectators into the rest of a small cell, which can cost more than on a wide face at this coverage. Only a metal atom that is added, bare or in a complex, may bond to spectators, and not if one of its ligands is their like. Any other bond to one counts as another species, and so as another step. Whether such a layer would form, or last at a process's temperature, isn't tested here.", "the_layer_alone_in_rev-vdW-DF2": {"copies_by_their_bonds": {"N to 2 Mo": 4}}, "known_errors": ["Against 9 binding energies of H, O and small molecules on Ru, Rh and Ir, derived from measurements, the mean absolute error was 0.33 eV (29% of the mean size) in rev-vdW-DF2, 0.49 (43%) in r²SCAN+rVV10, 0.33 (29%) in optB88-vdW and 0.29 (25%) in RPBE. In rev-vdW-DF2, all of them were too strong. RPBE's error is mostly that of NH₃ and two alkanes, which it binds too weakly or not at all. In rev-vdW-DF2, 7 differences between them of over 0.2 eV (0.61 on average) were 25% off, and 100% had the right sign. So rev-vdW-DF2 missed our pass mark (0.2 eV and 25%, with differences under 50% off and 85% right in sign). Trends between faces are barely tested. No measured case had a halogen, a precursor or a large ligand, or was on Mo or a compound.", "That check is of clean faces. Among spectators only two values were checked, water's binding among O on Ru and CO's barrier to burning among O on Rh (with 0.44 of a layer, against the measured 0.5), and the mean absolute error was 0.18 eV (20% of the mean size) in rev-vdW-DF2, 0.33 (37%) in r²SCAN+rVV10, 0.18 (21%) in optB88-vdW and 0.27 (30%) in RPBE. These are too few for a pass.", "A lower arrangement may exist. A fragment that is no step's reactant has seldom had such a start.", "Of 161 random states and tops on covered faces, a search twice as long from another seed found one lower by over 0.1 eV for 29 (18%), by 1.12 eV at most, and only a higher one for 25. It found one for 1 of the 2 that had none.", "In 14 random cases with no spin in the narrower cells, VASP's r²SCAN+rVV10 gave the saddles' heights over their two ends within 0.008 eV of this program's on average (1.0% of their mean size), and 0.04 eV at worst."], "search": "The learned potential PET-MAD relaxed 68 starts, and then 32 changes to the lowest. Another learned potential relaxed the lowest again. DFT relaxed 3 of the proposed structures.", "reaction": "N2H4(g) → N2H4*", "its_energy_eV": {"covered": {"rev-vdW-DF2": -1.19, "r²SCAN+rVV10": -1.32, "optB88-vdW": -1.18, "RPBE": 0.02, "range": "1.34 eV, 144% of their mean size (0.14 eV without RPBE)", "signs": "too near zero to tell"}, "clean": {"rev-vdW-DF2": -1.87, "r²SCAN+rVV10": -2.05, "optB88-vdW": -1.85, "RPBE": -1.14}}, "rise_from_the_clean_face_eV": {"rev-vdW-DF2": 0.69, "r²SCAN+rVV10": 0.73, "optB88-vdW": 0.67, "RPBE": 1.15, "range": "0.48 eV, 59% of their mean size (0.06 eV without RPBE)", "signs": "agree"}, "in_rev-vdW-DF2": {"bonded": "N to 1 Mo (×2)", "bonded_on_the_clean_face": "N to 1 Mo (×2)", "bonds_to_the_slab_Å": {"N1–Mo(s)": [2.32], "N4–Mo(s)": [2.3]}, "own_bonds_Å": {"N1–H2": 1.05, "N1–H3": 1.03, "N1–N4": 1.45, "N4–H5": 1.03, "N4–H6": 1.03}, "bader_charge_e": -0.03, "bader_charges_e": {"N1": -0.74, "H2": 0.37, "H3": 0.35, "N4": -0.74, "H5": 0.37, "H6": 0.38}, "work_function_eV": {"the_layer_alone": 3.26, "with_it": 2.9}, "wavenumbers_cm-1": "142 176 227 299 350 450 555 900 1025 1056 1185 1322 1511 1526 2933 3263 3286 3361", "to_the_nearest_spectators_Å": ["H6–H(l) 1.90", "H3–H(l) 1.97", "H5–H(l) 2.31"], "structure_Å": "N1 0.00 0.00 1.07; H2 -0.67 -0.75 0.76; H3 0.40 -0.26 1.98; N4 -0.80 1.21 1.17; H5 -0.25 1.90 1.69; H6 -1.68 1.02 1.67; Mo(s) 1.13 0.14 -0.95; Mo(s) -0.87 2.05 -0.97; H(l) -3.56 1.27 1.85; H(l) 2.23 0.35 2.35; H(l) -0.35 3.81 3.00"}, "run_times": ["a search for a fragment's layers with the learned potential PET-MAD (156 atoms): 4,475 s on 16 vCPUs (AMD EPYC).", "anneals by molecular dynamics, and relaxations with a learned potential, and not DFT (102 atoms): 119 s on one shared H100.", "relaxations with a learned potential, and not DFT, 2 runs (102 to 108 atoms): 1 to 2 s each on one shared H100.", "rev-vdW-DF2 relaxation of a slab in our DFT code, 7 runs (102 to 108 atoms): 130 to 244 s each on 16 vCPUs (AMD EPYC, Intel Xeon).", "rev-vdW-DF2 single point on a slab in our DFT code, with a search for lower electronic states, 3 runs (102 to 108 atoms): 28 to 530 s each on 16 vCPUs (AMD EPYC).", "a search for a fragment's poses with the learned potential PET-MAD (72 atoms): 180 s on 16 vCPUs (AMD EPYC).", "a search for a fragment's poses among spectators with the learned potential PET-MAD (108 atoms): 518 s on 16 vCPUs (AMD EPYC).", "r²SCAN+rVV10 single point on a slab in our DFT code, with a search for lower electronic states, 2 runs (102 to 108 atoms): 170 to 228 s each on 16 vCPUs (AMD EPYC).", "optB88-vdW single point on a slab in our DFT code, with a search for lower electronic states, 2 runs (102 to 108 atoms): 69 to 95 s each on 16 vCPUs (AMD EPYC).", "RPBE single point on a slab in our DFT code, with a search for lower electronic states, 2 runs (102 to 108 atoms): 47 to 81 s each on 16 vCPUs (AMD EPYC).", "rev-vdW-DF2 force constants of an adsorbate by finite differences in our DFT code (108 atoms): 2,504 s on 16 vCPUs (Intel Xeon)."]}